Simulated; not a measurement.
{"series": "Ir(cyclo[C(CH2)CHCHCHCH])*, on the clean faces of conductors", "what_changes": "the face", "about": "These values are gathered from the members' own records, and the series may have further members that aren't given here. A pair of members is compared in the methods that have both. The methods disagree on it if two put it in opposite orders, each by more than any stated margin, and it's otherwise too close to tell if one is within that margin. Signs are counted likewise. A percentage is null where the mean size is within the margin. Agreement between methods doesn't show that they're right.", "quantities": [{"quantity": "the energy of Ir(solid) + 6 CH4(g) → Ir(cyclo[C(CH2)CHCHCHCH])* + 9 H2(g), in eV", "methods_and_checks": ["Plane-wave PAW DFT. rev-vdW-DF2 made the structures and vibrations, from starts that learned potentials proposed, and r²SCAN+rVV10, optB88-vdW and RPBE are single points on those structures. optB88-vdW is close kin to rev-vdW-DF2, so their agreement shows little, and RPBE has no dispersion, so it binds large fragments too weakly. A star marks what is adsorbed. Each fragment is alone in its cell on a clean face, where a film that grows is crowded and rough. Energies are electronic, with no zero-point energy unless they say so. Against 9 binding energies of H, O and small molecules on Ru, Rh and Ir, derived from measurements, the mean absolute error was 0.33 eV (29% of the mean size) in rev-vdW-DF2, 0.49 (43%) in r²SCAN+rVV10, 0.33 (29%) in optB88-vdW and 0.29 (25%) in RPBE. In rev-vdW-DF2, all of them were too strong. RPBE's error is mostly that of NH₃ and two alkanes, which it binds too weakly or not at all. In rev-vdW-DF2, 7 differences between them of over 0.2 eV (0.61 on average) were 25% off, and 100% had the right sign. So rev-vdW-DF2 missed our pass mark (0.2 eV and 25%, with differences under 50% off and 85% right in sign). Trends between faces are barely tested. No measured case had a halogen, a precursor or a large ligand, or was on Mo or a compound. In all 26 whole reactions that were checked against tabulated enthalpies (of metal halides, carbonyls and RuO₄), all four methods put the way from the gaseous precursor to the film too far uphill, by a mean 1.6 to 1.9 eV a molecule (47% to 57% of the mean size). Their spread doesn't show this error, and how it's shared among the steps is unknown."], "members": [{"member": "Ir(100)", "note": "It has a ring that lies on the slab, and holds its Ir by only one carbon, so it's well on the way to splitting.", "rev-vdW-DF2": 4.33, "r²SCAN+rVV10": 4.82, "optB88-vdW": 4.4, "RPBE": 6.5}, {"member": "Ir(111)", "rev-vdW-DF2": 5.86, "r²SCAN+rVV10": 6.42, "optB88-vdW": 5.85, "RPBE": 7.58}, {"member": "Ir(211)", "note": "It has a ring that lies on the slab, and holds its Ir by only one carbon, so it's well on the way to splitting.", "rev-vdW-DF2": 3.88, "r²SCAN+rVV10": 4.31, "optB88-vdW": 4.02, "RPBE": 5.99}], "agreement": {"margin": 0.05, "all methods but RPBE": {"on_each_member's_sign": {"agree": 3, "disagree": 0}, "on_each_pair's_order": {"agree": 3, "disagree": 0}}, "all methods": {"on_each_member's_sign": {"agree": 3, "disagree": 0}, "on_each_pair's_order": {"agree": 3, "disagree": 0}}, "r²SCAN+rVV10 against rev-vdW-DF2": {"on_each_member's_sign": {"agree": 3, "disagree": 0}, "on_each_pair's_order": {"agree": 3, "disagree": 0}, "mean_difference": 0.493, "mean_absolute_difference_as_percent_of_the_mean_size": 10.5, "mean_absolute_difference_in_changes_between_members_as_percent_of_their_mean_size": 6.6}, "optB88-vdW against rev-vdW-DF2": {"on_each_member's_sign": {"agree": 3, "disagree": 0}, "on_each_pair's_order": {"agree": 3, "disagree": 0}, "mean_difference": 0.0667, "mean_absolute_difference_as_percent_of_the_mean_size": 1.6, "mean_absolute_difference_in_changes_between_members_as_percent_of_their_mean_size": 7.6}, "RPBE against rev-vdW-DF2": {"on_each_member's_sign": {"agree": 3, "disagree": 0}, "on_each_pair's_order": {"agree": 3, "disagree": 0}, "mean_difference": 2.0, "mean_absolute_difference_as_percent_of_the_mean_size": 42.6, "mean_absolute_difference_in_changes_between_members_as_percent_of_their_mean_size": 22.7}}}]}